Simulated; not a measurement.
{"formula": "CdSnAs2", "space_group": "I-42d", "property": "sound speeds, the Debye temperature, and rough estimates of the thermal conductivity", "method": {"name": "Christoffel's equation for sound, starting from the crystal as relaxed in rVV10", "program": "VASP 6.6.1", "run_in": "rVV10", "by_quantity": ["Debye temperature, longitudinal speed of sound, transverse speed of sound: rVV10, from the elastic constants"], "in_general": "The elastic constants, from strained cells in the ground state's own method, give the speeds and the Debye temperature. Cahill's model gives the conductivity of a glass, and Slack's formula a rough one for the crystal, with no scattering calculated and the anharmonicity guessed from Poisson's ratio. In our test on 51 measured crystals, with r²SCAN's elastic constants, Slack's was typically off by a factor of 2.6, either way. The ground state's own program gives the stresses. Our own scripts fit the elastic constants to them, and apply the published formulas."}, "values": {"longitudinal_sound_speed_of_a_polycrystal_in_km/s": 3.76, "shear_sound_speed_of_a_polycrystal_in_km/s": 1.99, "Debye_mean_of_the_sound_speeds_in_km/s": 2.2, "highest_sound_speed_in_any_direction_in_km/s": 4.01, "lowest_sound_speed_in_any_direction_in_km/s": 1.56, "acoustic_impedance_of_a_polycrystal_in_MRayl": 19.9, "Debye_temperature_from_the_elastic_constants_in_K": 211, "least_lattice_thermal_conductivity_at_300_K_by_Cahill's_model_in_W/(m_K)": 0.43, "lattice_thermal_conductivity_at_300_K_by_Slack's_formula_in_W/(m_K)": 2.2}, "structure": {"cell": {"a": 6.245, "c": 12.255}, "sites": [["Cd", "4a", 0, 0, 0], ["Sn", "4b", 0, 0, 0.5], ["As", "8d", 0.2518, 0.25, 0.125]], "relaxed_in": "rVV10", "starting_structure": "a calculated one from the Materials Project"}, "notes_on_the_results": {"notes": ["Sound, from the elastic constants by VASP's rVV10: in a polycrystal 3.76 km/s lengthwise and 1.99 in shear, from a bulk modulus of 47.0 GPa, a shear modulus of 20.9 GPa and a density of 5.30 g/cm³. Its acoustic impedance is 19.9 MRayl.", "The three waves' speeds in km/s are 3.50, 2.33 and 2.31 along a; 3.46, 2.33 and 2.33 along c. Over all directions they range from 1.56 to 4.01.", "Debye temperature: 211 K, from a mean speed of 2.20 km/s, which is over the single crystal's directions and weights the slowest waves most.", "Cahill's model gives 0.43 W/(m K) at 300 K for the conductivity that its lattice would have as a glass, which is roughly the least that it could have.", "Slack's formula gives 2.2 W/(m K) at 300 K, for 8 atoms in the primitive cell and a Grüneisen parameter of 1.81, which is only guessed from Poisson's ratio, 0.31. No scattering of phonons was calculated."]}, "run_times": {"this_calculation": ["The learned potential PET-OMat, finite-difference Hessian to precondition DFT's relaxation, 4 runs (8 atoms): 9 to 10 s each on 4 vCPUs (AMD EPYC), summing to 39 s.", "VASP, rVV10 relaxation in a fixed cell for the elastic constants, 4 runs (8 atoms, 11×11×11 k-mesh, 3 steps): 14 to 37 min each on 16 vCPUs, summing to 1.7 h.", "Together these used 28 vCPU-hours."]}}